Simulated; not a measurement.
{"defect": "a vacancy of O", "place": "3.8 Å into the amorphous Al₂O₃ from interface 2, monolayer WSe₂ over amorphous Al₂O₃", "stack": "amorphous Al₂O₃ on monolayer WSe₂", "series": ["the O vacancy in a stack of amorphous Al₂O₃ on monolayer WSe₂, by its depth at interface 2, monolayer WSe₂ over amorphous Al₂O₃"], "model": "The clean cell has 220 atoms and is 13.2 × 11.4 Å in the plane. It repeats 6 Å of monolayer WSe₂ and 13 Å of amorphous Al₂O₃, with no vacuum. The periodic stack alternates unstrained monolayer WSe₂ with amorphous Al₂O₃, whose outermost O atoms are 11 Å apart, across van der Waals gaps. The oxide's faces have 2.7 H atoms per nm², in six hydroxyl groups and one water molecule that is bound to Al. The oxide was melted and quenched alone, between flat walls, on the learned potential NEP89, and then annealed on the learned potential PET-MAD, while a restraint kept the film from polarising along the normal. This one was chosen from 8 that r²SCAN+rVV10 relaxed, by their energies, gaps, built-in fields and odd coordinations. r²SCAN+rVV10 aged it by keeping whichever of 126 local disturbances lowered it, and relaxed its atoms and its period. It is one model of many possible local structures.", "method": "Plane-wave PAW DFT in our DFT code, with waves that fade out about a cutoff of 510 eV and end at 561, the one k-point (¼, ¼, ¼) and 0.01 eV of Gaussian smearing. The meta-GGA r²SCAN and the screened hybrid HSE06 each relaxed all the atoms, at a fixed lattice. In this stack r²SCAN has rVV10 and HSE06 has D3(BJ), and the others have no dispersion. In the model that corrects for periodic images, the sheet has its bulk crystal's permittivities over one layer's spacing, and a further 0.6 Å of vacuum, with smoothed edges, parts it from the insulator on each side. That width was fitted to the far atoms' potentials in 58 charged states of such stacks with glasses, and in five with h-BN. The learned potential PET-MAD, which knows no charge, relaxed 114 starts near this site and proposed 24 forms. Rough neutral single points, and then the relaxed states' orbitals, suggested which charges could be stable with the Fermi level between about -1.6 and 3.2 eV on HSE06's scale below. No charge past ±4 was tried, nor past ±2 in a cell that differs from the clean one only by an O atom or an added H. r²SCAN relaxed the likeliest forms, and some that were built by rule, with the charge +2, +1 or 0. In each charge that it held, it also relaxed any new form among the lowest two that another learned potential found from those forms and 32 or more distortions. That search had two rounds, whose starts and forms are counted together, repeats included. The second had more and other distortions, and handed up to twice as many forms to r²SCAN. HSE06 relaxed the lowest of them and further starts, with the charge +2, +1 or 0. Each charge's lowest state was then solved again, in every functional, with a free spin and a search for lower electronic states. A charge counts only if it stays at the defect. Its periodic images are removed by this study's own solution of Komsa and Pasquarello's model, with a Gaussian charge and a fitted dipole between layers of calculated permittivity, lined up at the far atoms. As a check, HSE06 relaxed each state again in a cell of twice the area, without that search. A layer's band edges are calculated apart, in the same functional on a k-mesh, and lined up by the potential at its inner atoms. They are the bulk material's, and lack a thin layer's confinement, though a monolayer's are those of the lone sheet. A crystal's have r²SCAN's shift from spin–orbit coupling, which nothing else has, and a glass's lie in the tails of its bands. No energy has vibrations or temperature.", "known_errors": "Against 10 measured levels of dangling bonds at Si and SiC under SiO₂, HSE06 was 0.58 eV off on average (28% of the gap). That failed our check, as it did no better between like cases than predicting no change. On Si its +1/0 levels were on average 0.31 eV too low (28%), and its 0/−1 levels 0.13 eV too high (12%). On SiC those of a C adatom over a second-layer C, which may not be the measured centre, were 2.01 eV too high (62%). Against 46 measured levels of main-group defects in bulk crystals, placed in the middle of such stacks' channels, HSE06 gave a value for 43, and was 0.13 eV off on average (7% of the gap). That missed our marks, but beat predicting no change between like cases. Against 24 measured levels of transition metals placed likewise, HSE06 was 0.18 eV off on average (13% of the gap). That passed our check. Against 9 measured levels in insulators, which are less surely assigned, HSE06 gave a value for 7, and was 0.54 eV off on average (8% of the insulator's calculated gap), mostly too low. That missed our marks, but beat predicting no change between like cases. Against 36 measured valence offsets at insulators, HSE06 was 0.73 eV off on average (36% of their size), mostly too low. That missed our marks, but beat predicting no change between like cases. HSE06's isotropic hyperfine couplings were a median of 22% from 9 measured ones. That missed our marks, but beat predicting no change between like cases. A 4×4 k-mesh moved r²SCAN's formation energies of seven defects by up to 0.03 eV (about 1%) in a stack on Si that is 12 Å wide, and a Si vacancy's by 0.18 eV (about 5%) in one of 11 Å. The search for forms had one round unless the method says two, and it can miss a lower one, above all in a glass. After one round, a harder search put some charge over 0.1 eV lower in r²SCAN in 18 of 70 random defects, by 0.55 eV on average (19% of those formation energies) and up to 1.3. After two, a third round did so in 8 of 50 others, by 0.47 eV on average (23% of those formation energies) and up to 1.0. A state with fewer than two unpaired electrons had our DFT code's light search for lower electronic states, and its standard one lowered none of 180 such states. In 139 defects, VASP's r²SCAN levels on the same structures differed by 0.02 eV on average (0.8% of the first layer's HSE06 gap).", "notes": ["In r²SCAN charge 0 lies 0.82 eV lower, by its relaxation alone, once the defect has moved to a site nearby, which isn't counted here.", "A cell of twice the area moves HSE06's energy of charge +2 by -0.30 eV, so the values aren't converged to better than that.", "No vacancy was annealed. An ionic glass can close up around an ionised one, so charge +2 may reach lower forms, which would raise its levels. In two bulk cells of amorphous IGZO, anneals gained 0.5 to 0.9 eV, though much of that may have been the glass's own ageing.", "The defect may have further levels in its own layer's wider gap, since a charge whose orbital lies in the bands of monolayer WSe₂ can't be kept on it here.", "At a level outside the gap of monolayer WSe₂, one of the two charges would in time give its carrier to those bands. It stays at the defect here, since this thin cell's gap is wider or its own atoms hold it."], "conventions": "Edges, levels and orbitals count from each functional's own valence edge of monolayer WSe₂, where that layer comes nearest to the defect. A formation energy has the Fermi level there, and exchanges atoms with O₂ molecules. Atoms keep their numbers in the clean stack. The near atoms' places count from the defect's centre, with z across the layers. Each is at its periodic image nearest that, so a bond may cross the cell's edge. An IAO charge is an atom's charge in our DFT code's intrinsic atomic orbitals. A distortion leaves out any shift of the whole sheet against the film.", "the_site_in_the_clean_stack_in_HSE06": {"atoms": [{"atom": "O123", "bonds_angstrom": ["Al 1.772", "Al 1.915", "Al 1.964"], "bond_angles_degrees": [89.7, 130.4, 139.8], "iao_charge": -0.9}], "distances_between_its_neighbours_angstrom": [2.6, 3.39, 3.64]}, "band_edges_eV": {"HSE06": {"monolayer WSe₂": {"valence": 0.0, "conduction": 1.75}, "amorphous Al₂O₃": {"valence": -2.28, "conduction": 3.16}}, "HISS": {"monolayer WSe₂": {"valence": 0.0, "conduction": 1.82}, "amorphous Al₂O₃": {"valence": -2.87, "conduction": 3.64}}, "TASK": {"monolayer WSe₂": {"valence": 0.0, "conduction": 1.49}, "amorphous Al₂O₃": {"valence": -1.74, "conduction": 4.38}}, "r²SCAN": {"monolayer WSe₂": {"valence": 0.0, "conduction": 1.41}, "amorphous Al₂O₃": {"valence": -1.6, "conduction": 2.69}}}, "lowest held charges as the Fermi level rises through the gap of monolayer WSe₂": {"HSE06": ["+2", "0"], "HISS": ["+2"], "TASK": ["+2"], "r²SCAN": ["+2"]}, "charge_transition_levels": [{"charges": "+2/+1", "eV": {"HSE06": 2.13, "HISS": 2.32, "TASK": 2.22, "r²SCAN": 1.86}, "against monolayer WSe₂": {"over the conduction edge": ["HSE06", "HISS", "TASK", "r²SCAN"]}, "in_HSE06": {"both_charges_can_be_the_lowest": false, "mass_weighted_distortion_angstrom_root_u": 9.5, "note": "The two charges differ in their bonds, so the distortion and any relaxation energy include that rebonding, which may have a barrier.", "from the edges of monolayer WSe₂, eV": {"over_valence": 2.13, "under_conduction": -0.38}, "from the edges of amorphous Al₂O₃, eV": {"over_valence": 4.41, "under_conduction": 1.03}, "at the fixed atoms of charge +1": {"vertical_level_eV": -0.52, "relaxation_energy_eV": 2.66}, "eV in a cell of twice the area": 2.32}}, {"charges": "+2/0", "eV": {"HSE06": 1.73, "HISS": 1.96, "TASK": 1.74, "r²SCAN": 1.5}, "against monolayer WSe₂": {"in the gap": ["HSE06"], "over the conduction edge": ["HISS", "TASK", "r²SCAN"]}, "in_HSE06": {"both_charges_can_be_the_lowest": true, "mass_weighted_distortion_angstrom_root_u": 10.8, "note": "The two charges differ in their bonds, so the distortion and any relaxation energy include that rebonding, which may have a barrier.", "from the edges of monolayer WSe₂, eV": {"over_valence": 1.73, "under_conduction": 0.02}, "from the edges of amorphous Al₂O₃, eV": {"over_valence": 4.01, "under_conduction": 1.43}, "eV in a cell of twice the area": 1.87}}, {"charges": "+1/0", "eV": {"HSE06": 1.33, "HISS": 1.6, "TASK": 1.26, "r²SCAN": 1.14}, "against monolayer WSe₂": {"in the gap": ["HSE06", "HISS", "TASK", "r²SCAN"]}, "in_HSE06": {"both_charges_can_be_the_lowest": false, "from the edges of monolayer WSe₂, eV": {"over_valence": 1.33, "under_conduction": 0.41}, "from the edges of amorphous Al₂O₃, eV": {"over_valence": 3.61, "under_conduction": 1.83}, "at the fixed atoms of charge 0": {"vertical_level_eV": -0.21, "relaxation_energy_eV": 1.55}, "eV in a cell of twice the area": 1.42}}], "U = E(q+1) + E(q−1) − 2E(q), in eV, by q": {"+1": {"HSE06": -0.8, "HISS": -0.72, "TASK": -0.97, "r²SCAN": -0.72}}, "charge_states": [{"charge": "+2", "formation_energy_eV": {"HSE06": 2.62, "HISS": 2.39, "r²SCAN": 3.4}, "in_HSE06": {"net_spin_moment_mu_B": 0, "atoms": [{"atom": "Al62", "bonds_angstrom": {"O212": 1.692, "O121": 1.755, "O131": 1.802, "O113": 1.851}, "bond_angles_degrees": [87.3, 107.2, 107.5, 110.6, 119.9, 123.4], "iao_charge": 1.37, "iao_charge_in_the_clean_stack": 1.33}, {"atom": "Al112", "bonds_angstrom": {"O141": 1.763, "O121": 1.804, "O178": 1.833, "O175": 1.935, "O168": 1.952, "O183": 2.194}, "iao_charge": 1.31, "iao_charge_in_the_clean_stack": 1.34}, {"atom": "Al84", "bonds_angstrom": {"O206": 1.726, "O113": 1.761, "O160": 1.763, "O125": 1.802}, "bond_angles_degrees": [102.6, 104.7, 106.4, 107.5, 116.9, 117.9], "iao_charge": 1.38, "iao_charge_in_the_clean_stack": 1.33}, {"atom": "Al52", "bonds_angstrom": {"O134": 1.711, "O125": 1.768, "O153": 1.785, "O133": 1.785}, "bond_angles_degrees": [99.8, 104.7, 106.9, 108.9, 116.7, 118.1], "iao_charge": 1.35, "iao_charge_in_the_clean_stack": 1.32}, {"atom": "O113", "bonds_angstrom": {"Al84": 1.761, "Al99": 1.823, "Al62": 1.851}, "bond_angles_degrees": [92.1, 130.5, 135.2], "iao_charge": -0.9, "iao_charge_in_the_clean_stack": -0.9}, {"atom": "Al64", "bonds_angstrom": {"O118": 1.716, "O130": 1.735, "O166": 1.787, "O133": 1.805}, "bond_angles_degrees": [93.1, 95.5, 97.9, 104.1, 113.1, 142.2], "iao_charge": 1.36, "iao_charge_in_the_clean_stack": 1.32}, {"atom": "O153", "bonds_angstrom": {"Al52": 1.785, "Al60": 1.867, "Al99": 1.931}, "bond_angles_degrees": [94.7, 125.5, 135.2], "iao_charge": -0.9, "iao_charge_in_the_clean_stack": -0.88}, {"atom": "Al111", "bonds_angstrom": {"O137": 1.689, "O158": 1.709, "O141": 1.748, "O168": 1.839}, "bond_angles_degrees": [89.3, 102.3, 105.9, 114.3, 117.6, 126.6], "iao_charge": 1.38, "iao_charge_in_the_clean_stack": 1.34}], "distances_across_the_defect_angstrom": {"Al62–Al84": 3.28, "Al62–Al112": 3.39, "Al112–Al84": 5.0}, "new_bonds_angstrom": {"Al62–O113": 1.85, "Al81–O185": 2.01, "Al99–O153": 1.93, "Al112–O175": 1.94, "Al112–O183": 2.19}, "broken_bonds_angstrom": {"Al52–O113": 3.42, "Al64–O153": 3.16, "Al111–O183": 2.5}, "largest_move_of_a_host_atom_angstrom": {"within 5 Å": 1.35, "beyond": 0.49}, "included_correction_for_periodic_images_eV": 0.47, "near_atoms_angstrom": {"O113": [0.78, -0.45, 0.92], "Al62": [-1.05, -0.6, 0.65], "O121": [-1.78, -0.79, -0.93], "Al84": [1.87, 0.9, 0.66], "O212": [-1.78, 0.67, 1.5], "O160": [1.9, 1.13, -1.09], "Al99": [0.97, -2.26, 1.04], "O131": [-0.94, -2.23, 1.4], "O165": [0.74, -2.7, -0.66], "O168": [0.43, -0.47, -2.96], "Al66": [2.07, -0.17, -2.32], "O206": [1.43, 2.41, 1.37], "Al112": [-1.5, -0.62, -2.7], "O169": [-0.22, 3.07, -0.87], "Al71": [-0.03, 3.28, 0.92], "O141": [-1.55, 1.08, -3.17], "Al100": [1.55, 2.84, -1.84], "O153": [2.9, -2.23, 1.16], "O125": [3.59, 0.72, 1.17], "O178": [-1.32, -2.44, -2.69], "Al111": [0.0, 1.0, -3.98], "O158": [1.14, 2.16, -3.44], "Al52": [4.13, -0.95, 1.36], "O175": [-3.39, -0.92, -2.99], "O183": [-1.04, -1.12, -4.79], "Al60": [3.04, -3.99, 1.77], "O133": [5.23, -1.07, -0.04], "O137": [0.01, 1.09, -5.66], "O134": [5.11, -1.34, 2.71], "Al64": [5.68, -2.81, -0.22], "O118": [5.0, -4.38, -0.4], "O166": [-6.09, -3.27, 0.74], "O130": [-6.59, -2.59, -1.68]}}, "change of HSE06's formation energy in a cell of twice the area, eV": -0.3, "higher_forms_without_the_electronic_search": {"r²SCAN": [{"eV_higher": 0.44, "net_spin_moment_mu_B": 0, "new_bonds_angstrom": {"Al62–O113": 1.91, "Al71–O212": 2.2, "Al81–O185": 2.0, "Al112–O175": 1.93, "Al112–O183": 2.27}, "broken_bonds_angstrom": {"Al52–O113": 3.54, "Al100–O142": 2.55, "Al111–O183": 2.44}}, {"eV_higher": 0.97, "net_spin_moment_mu_B": 0, "new_bonds_angstrom": {"Al81–O185": 2.06, "Al112–O175": 1.9, "Al112–O183": 2.05}, "broken_bonds_angstrom": {"Al104–O138": 2.43, "Al111–O183": 2.54}}, {"eV_higher": 1.14, "net_spin_moment_mu_B": 0, "new_bonds_angstrom": {"Al51–O175": 1.88, "Al62–O122": 1.88, "Al77–O186": 2.08, "Al100–O211": 1.83, "Al112–O160": 2.09}, "broken_bonds_angstrom": {"Al51–O172": 2.44, "Al63–O152": 2.56, "Al100–O142": 2.65, "Al100–O160": 3.27, "Al111–O183": 2.44}}]}}, {"charge": "+1", "formation_energy_eV": {"HSE06": 4.75, "HISS": 4.71, "r²SCAN": 5.26}, "in_HSE06": {"net_spin_moment_mu_B": 1, "atoms": [{"atom": "Al62", "bonds_angstrom": {"O212": 1.694, "O121": 1.732, "O131": 1.848}, "bond_angles_degrees": [108.4, 112.4, 117.8], "iao_charge": 1.07, "iao_charge_in_the_clean_stack": 1.33}, {"atom": "Al112", "bonds_angstrom": {"O141": 1.766, "O178": 1.809, "O121": 1.814, "O175": 1.907, "O168": 2.02, "O183": 2.127}, "iao_charge": 1.3, "iao_charge_in_the_clean_stack": 1.34}, {"atom": "Al84", "bonds_angstrom": {"O206": 1.76, "O113": 1.789, "O125": 1.792, "O160": 1.799}, "bond_angles_degrees": [86.2, 102.2, 102.4, 103.6, 114.4, 139.4], "iao_charge": 1.28, "iao_charge_in_the_clean_stack": 1.33}, {"atom": "Al100", "bonds_angstrom": {"O177": 1.764, "O158": 1.768, "O160": 1.832, "O169": 1.856}, "bond_angles_degrees": [89.7, 97.4, 105.5, 111.7, 113.9, 136.2], "iao_charge": 1.4, "iao_charge_in_the_clean_stack": 1.34}, {"atom": "O142", "bonds_angstrom": {"Al50": 1.775, "Al49": 1.79, "Al94": 1.917}, "bond_angles_degrees": [93.3, 122.4, 124.7], "iao_charge": -0.9, "iao_charge_in_the_clean_stack": -0.87}, {"atom": "Al111", "bonds_angstrom": {"O137": 1.688, "O158": 1.725, "O141": 1.749, "O168": 1.824}, "bond_angles_degrees": [90.2, 102.6, 107.5, 113.0, 116.9, 125.5], "iao_charge": 1.36, "iao_charge_in_the_clean_stack": 1.34}, {"atom": "O183", "bonds_angstrom": {"Al104": 1.835, "Al108": 1.9, "Al102": 1.9, "Al112": 2.127}, "bond_angles_degrees": [83.7, 94.6, 99.9, 106.4, 110.8, 152.3], "iao_charge": -0.87, "iao_charge_in_the_clean_stack": -0.88}], "distances_across_the_defect_angstrom": {"Al62–Al112": 3.33, "Al62–Al84": 3.39, "Al112–Al84": 5.21}, "new_bonds_angstrom": {"Al81–O185": 2.02, "Al112–O175": 1.91, "Al112–O183": 2.13}, "broken_bonds_angstrom": {"Al100–O142": 2.69, "Al111–O183": 2.51}, "largest_move_of_a_host_atom_angstrom": {"within 5 Å": 1.34, "beyond": 0.36}, "hirshfeld_spins": {"Al62": 0.39, "Al84": 0.14, "Al99": 0.08, "O113": 0.07}, "hyperfine_couplings_MHz": [{"atom": "Al62", "isotope": "Al-27", "isotropic": 562.4, "principal_values": [530.8, 531.0, 625.3]}, {"atom": "O113", "isotope": "O-17", "isotropic": -70.2, "principal_values": [-88.1, -61.4, -61.1]}, {"atom": "O131", "isotope": "O-17", "isotropic": -73.6, "principal_values": [-85.3, -68.0, -67.5]}, {"atom": "O212", "isotope": "O-17", "isotropic": -55.0, "principal_values": [-72.8, -46.5, -45.6]}], "localised_orbitals": [{"eV": -0.04, "spin": "up", "filling": 1.0, "share_on_the_near_atoms": 0.93, "largest_shares": {"Al62": 0.39, "Al84": 0.1, "O113": 0.09, "O212": 0.08}}], "included_correction_for_periodic_images_eV": 0.14, "near_atoms_angstrom": {"Al62": [-1.24, -0.49, 0.55], "Al84": [1.9, 0.76, 0.83], "O160": [1.76, 0.96, -0.96], "O121": [-1.99, -0.79, -0.98], "O113": [1.96, -0.94, 1.38], "O212": [-1.96, 0.65, 1.58], "Al99": [0.81, -2.23, 1.05], "O131": [-0.97, -2.12, 1.39], "O165": [0.71, -2.64, -0.65], "O168": [0.4, -0.51, -2.95], "O206": [1.38, 2.34, 1.41], "Al66": [2.04, -0.24, -2.28], "O169": [-0.33, 3.0, -0.74], "Al112": [-1.6, -0.67, -2.75], "Al100": [1.27, 2.61, -1.59], "Al71": [-0.09, 3.23, 1.06], "O141": [-1.59, 1.05, -3.14], "O178": [-1.37, -2.47, -2.7], "O125": [3.66, 0.8, 1.12], "Al111": [-0.02, 0.98, -3.91], "O158": [1.09, 2.15, -3.29], "O177": [2.06, 3.91, -0.7], "Al102": [0.18, -2.29, -3.96], "O175": [-3.46, -0.99, -3.05], "O183": [-1.09, -1.12, -4.76], "Al50": [2.74, 2.12, -4.21], "O142": [3.43, 3.28, -3.06], "O137": [0.01, 1.11, -5.6], "Al104": [-2.32, -2.36, -5.35], "Al49": [5.09, 3.11, -2.4], "Al108": [-0.54, -0.62, -6.51], "Al94": [2.79, 4.8, -4.03]}}, "change of HSE06's formation energy in a cell of twice the area, eV": -0.12, "higher_forms_without_the_electronic_search": {"r²SCAN": [{"eV_higher": 0.64, "net_spin_moment_mu_B": 1, "new_bonds_angstrom": {"Al51–O175": 1.91, "Al77–O186": 2.07, "Al88–O153": 2.19, "Al100–O211": 1.83, "Al112–O160": 2.06}, "broken_bonds_angstrom": {"Al51–O172": 2.36, "Al100–O142": 2.68, "Al100–O160": 3.23}}]}}, {"charge": "0", "formation_energy_eV": {"HSE06": 6.09, "HISS": 6.31, "r²SCAN": 6.4}, "in_HSE06": {"net_spin_moment_mu_B": 0, "atoms": [{"atom": "Al62", "bonds_angstrom": {"O212": 1.725, "O121": 1.8, "O131": 1.938}, "bond_angles_degrees": [99.5, 106.3, 107.3], "iao_charge": 0.85, "iao_charge_in_the_clean_stack": 1.33}, {"atom": "Al112", "bonds_angstrom": {"O141": 1.767, "O121": 1.775, "O178": 1.81, "O175": 1.939, "O168": 2.005, "O183": 2.278}, "iao_charge": 1.31, "iao_charge_in_the_clean_stack": 1.34}, {"atom": "Al84", "bonds_angstrom": {"O206": 1.807, "O113": 1.834, "O160": 1.848, "O125": 1.927}, "bond_angles_degrees": [79.9, 91.3, 92.0, 99.5, 116.7, 142.9], "iao_charge": 1.07, "iao_charge_in_the_clean_stack": 1.33}, {"atom": "Al100", "bonds_angstrom": {"O177": 1.761, "O158": 1.777, "O160": 1.805, "O169": 1.841}, "bond_angles_degrees": [90.5, 98.0, 108.5, 112.9, 114.6, 131.7], "iao_charge": 1.4, "iao_charge_in_the_clean_stack": 1.34}, {"atom": "O142", "bonds_angstrom": {"Al50": 1.769, "Al49": 1.78, "Al94": 1.904}, "bond_angles_degrees": [94.2, 123.6, 126.6], "iao_charge": -0.91, "iao_charge_in_the_clean_stack": -0.87}, {"atom": "Al111", "bonds_angstrom": {"O137": 1.69, "O158": 1.735, "O141": 1.751, "O168": 1.825}, "bond_angles_degrees": [90.1, 102.1, 105.5, 110.6, 119.3, 127.6], "iao_charge": 1.36, "iao_charge_in_the_clean_stack": 1.34}, {"atom": "O183", "bonds_angstrom": {"Al104": 1.84, "Al108": 1.866, "Al102": 1.893, "Al112": 2.278}, "bond_angles_degrees": [81.1, 95.8, 96.9, 103.8, 113.0, 154.4], "iao_charge": -0.88, "iao_charge_in_the_clean_stack": -0.88}], "distances_across_the_defect_angstrom": {"Al62–Al84": 2.98, "Al62–Al112": 3.35, "Al112–Al84": 4.89}, "new_bonds_angstrom": {"Al81–O185": 2.0, "Al112–O175": 1.94, "Al112–O183": 2.28}, "broken_bonds_angstrom": {"Al100–O142": 2.8, "Al111–O183": 2.44}, "largest_move_of_a_host_atom_angstrom": {"within 5 Å": 1.19, "beyond": 0.3}, "localised_orbitals": [{"eV": 0.43, "spin": "both", "filling": 1.0, "share_on_the_near_atoms": 0.93, "largest_shares": {"Al62": 0.35, "Al84": 0.19, "O212": 0.08, "O113": 0.07}}], "included_correction_for_periodic_images_eV": 0.0, "near_atoms_angstrom": {"Al62": [-1.19, -0.39, 0.7], "Al84": [1.6, 0.63, 0.87], "O160": [1.74, 0.91, -0.95], "O121": [-1.94, -0.83, -0.88], "Al99": [0.75, -2.27, 1.09], "O113": [1.96, -1.07, 1.47], "O131": [-1.0, -2.16, 1.46], "O165": [0.69, -2.67, -0.63], "O212": [-2.4, 0.41, 1.63], "O168": [0.4, -0.55, -2.92], "Al66": [2.04, -0.26, -2.25], "O206": [1.39, 2.34, 1.42], "O169": [-0.37, 2.97, -0.73], "Al112": [-1.58, -0.67, -2.61], "Al100": [1.22, 2.53, -1.55], "Al71": [-0.14, 3.12, 1.08], "O141": [-1.58, 1.03, -3.11], "O125": [3.51, 0.74, 1.1], "O178": [-1.38, -2.47, -2.7], "Al111": [-0.02, 0.93, -3.91], "O158": [1.07, 2.12, -3.27], "O177": [2.03, 3.86, -0.73], "Al102": [0.19, -2.28, -3.93], "O175": [-3.46, -0.97, -2.96], "O183": [-1.04, -1.12, -4.78], "Al50": [2.71, 2.09, -4.21], "O142": [3.44, 3.26, -3.1], "O137": [0.05, 1.1, -5.59], "Al104": [-2.25, -2.41, -5.28], "Al49": [5.06, 3.07, -2.4], "Al108": [-0.53, -0.66, -6.52], "Al94": [2.77, 4.78, -4.03]}}, "change of HSE06's formation energy in a cell of twice the area, eV": -0.03, "higher_forms_without_the_electronic_search": {"HSE06": [{"eV_higher": 0.11, "net_spin_moment_mu_B": 0, "new_bonds_angstrom": {"Al62–Al84": 2.77, "Al71–O212": 2.09, "Al81–O185": 1.98, "Al112–O175": 1.93, "Al112–O183": 2.28}, "broken_bonds_angstrom": {"Al100–O142": 2.9, "Al111–O183": 2.45}}], "r²SCAN": [{"eV_higher": 0.15, "net_spin_moment_mu_B": 0, "new_bonds_angstrom": {"Al62–Al84": 2.78, "Al71–O212": 2.1, "Al81–O185": 1.98, "Al112–O175": 1.94}, "broken_bonds_angstrom": {"Al100–O142": 2.91, "Al111–O183": 2.42}}, {"eV_higher": 0.36, "net_spin_moment_mu_B": 0, "new_bonds_angstrom": {"Al51–O175": 1.93, "Al77–O186": 2.06, "Al88–O153": 2.07, "Al100–O211": 1.84, "Al112–O160": 2.01}, "broken_bonds_angstrom": {"Al51–O172": 2.3, "Al100–O142": 2.72, "Al100–O160": 3.24}}]}}], "to_add_to_HSE06's_formation_energies_eV": {"with O from amorphous Al₂O₃ that is in equilibrium with the element Al": -5.04}, "agreement_of_the_functionals": {"formation_energies_of_one_sign": "3 of 3"}, "run_times": ["r²SCAN relaxation in our DFT code, 23 runs (219 to 220 atoms): 133 to 1,112 s each on 16 vCPUs (AMD EPYC, AMD EPYC 9755, Intel Xeon, Intel Xeon 6975P-C).", "search of the defect's forms with the learned potential PET-MAD, 2 runs (219 atoms): 408 to 694 s each on 16 vCPUs (AMD EPYC).", "r²SCAN single point with a search for lower states in our DFT code, 4 runs (219 to 220 atoms): 317 to 357 s each on 16 vCPUs (AMD EPYC).", "r²SCAN rough single points on the proposed forms in our DFT code, 7 runs (219 atoms): 64 to 472 s each on 16 vCPUs (AMD EPYC, Intel Xeon).", "relaxations with a learned potential, and not DFT, 6 runs (219 atoms): 7 to 21 s each on one shared H100.", "r²SCAN single point with a search for lower states in our DFT code (219 atoms): 20 s on one H100.", "HSE06 relaxation in our DFT code, 2 runs (220 to 440 atoms): 34 to 50 s each on one H200.", "HSE06 single point with a search for lower states in our DFT code (220 atoms): 45 s on one H200.", "HSE06 relaxation in our DFT code, 7 runs (219 to 439 atoms): 22 to 130 s each on one H100.", "HSE06 single point with a search for lower states in our DFT code, 5 runs (219 atoms): 38 to 182 s each on one H100.", "HISS single point with a search for lower states in our DFT code, 4 runs (219 to 220 atoms): 53 to 72 s each on one H100.", "TASK single point with a search for lower states in our DFT code, 3 runs (219 atoms): 14 to 20 s each on one H100.", "TASK single point with a search for lower states in our DFT code (220 atoms): 304 s on 16 vCPUs (AMD EPYC).", "r²SCAN relaxation in our DFT code (220 atoms): 18 s on one H100."]}